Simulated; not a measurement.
{"formula": "Cs4Mg3H10", "space_group": "Cmce", "property": "band gap under pressure", "method": {"name": "r²SCAN, from cells of slightly less and more volume with the shape and atoms relaxed, at 0 K", "program": "dft", "known_error": "In our tests of r²SCAN on nine mostly stiff crystals without moments, the gap's dE/d ln V was on average 1.0 eV from the measured one and its dE/dP 7 meV per GPa, though a soft crystal's error per GPa can be many times that."}, "notes": ["The remaining notes are on the crystal's structure and ground state.", "The measured crystal that matches it was made under high pressure, and may be only metastable at normal pressure.", "The gap in r²SCAN is typically 20 to 30% too narrow, by our tests."], "caution": "Some of these results are doubtful; see the notes after them.", "values": {"gap_slope_with_pressure_meV_per_GPa": 17.7, "gap_slope_with_log_volume_eV": -0.36, "least_direct_gap_slope_with_log_volume_eV": -0.56, "hydrostatic_bulk_modulus_GPa": 20.6}, "structure": {"cell": {"a": 6.236, "b": 14.729, "c": 13.708}, "sites": [["Cs", "8f", 0, 0.0464, 0.3609], ["Cs", "8f", 0, 0.2459, 0.1056], ["Mg", "4a", 0, 0, 0], ["Mg", "8f", 0, 0.1168, 0.8441], ["H", "8e", 0.25, 0.3918, 0.25], ["H", "8f", 0, 0.0235, 0.1416], ["H", "8f", 0, 0.2553, 0.3535], ["H", "16g", 0.2056, 0.0945, 0.9603]], "relaxed_in": "r²SCAN", "starting_structure": "a measured one, of the deuterated compound, from the Crystallography Open Database"}, "ground_state": {"method": "r²SCAN", "program": "dft", "energy_above_hull_meV_per_atom": 0, "band_gap_eV": 3.76, "magnetic_order": "none"}, "notes_on_the_results": {"notes": ["With 2% less and more volume (steps of 0.02 in ln V), and the shape and atoms relaxed, the pressure changes by +0.43 and −0.39 GPa, which is a bulk modulus of 20.6 GPa. Each 1% of volume changes a by 0.34%, b by 0.35% and c by 0.31%.", "The r²SCAN gap changes by +7 meV when squeezed and by −8 meV when stretched, so dE/d ln V is −0.36 eV and dE/dP is 17.7 meV per GPa.", "The least direct gap changes by +11 meV when squeezed and by −12 meV when stretched, so its dE/d ln V is −0.56 eV and its dE/dP is 27.0 meV per GPa.", "A slope of under 1 eV in the volume is within the method's error, so even its sign is unsure."]}, "run_times": {"this_property": ["r²SCAN relaxation in a fixed cell, 6 runs (34 atoms, 80 k-points): from 15 s (1 step) to 31 s (3 steps) on 16 vCPUs (AMD EPYC), summing to 2.1 min.", "r²SCAN single point with band energies, 3 runs (34 atoms, 16 k-points, bands at 23 k-points): 8 to 10 s each on 16 vCPUs (AMD EPYC), summing to 27 s.", "Together these used 40 vCPU-minutes."]}}